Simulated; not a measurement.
{"formula": "Li2CaHfF8", "space_group": "I-4", "property": "band gap under pressure", "method": {"name": "r²SCAN, from cells of slightly less and more volume with the shape and atoms relaxed, at 0 K", "program": "dft", "known_error": "In our tests of r²SCAN on nine mostly stiff crystals without moments, the gap's dE/d ln V was on average 1.0 eV from the measured one and its dE/dP 7 meV per GPa, though a soft crystal's error per GPa can be many times that."}, "notes": ["The slopes leave out spin–orbit coupling, which can change them.", "The remaining notes are on the crystal's structure and ground state.", "The gap of a halide in r²SCAN is typically 25 to 35% too narrow, by our tests."], "values": {"gap_slope_with_pressure_meV_per_GPa": 25.6, "gap_slope_with_log_volume_eV": -2.12, "least_direct_gap_slope_with_log_volume_eV": -2.25, "hydrostatic_bulk_modulus_GPa": 82.6}, "structure": {"cell": {"a": 5.089, "c": 10.495}, "sites": [["Li", "2a", 0, 0, 0], ["Li", "2c", 0, 0.5, 0.25], ["Ca", "2b", 0, 0, 0.5], ["Hf", "2d", 0, 0.5, 0.75], ["F", "8g", 0.1468, 0.2874, 0.9112], ["F", "8g", 0.1843, 0.7856, 0.3203]], "relaxed_in": "r²SCAN", "starting_structure": "a measured one from the Crystallography Open Database"}, "ground_state": {"method": "r²SCAN", "program": "dft", "energy_above_hull_meV_per_atom": 0, "band_gap_eV": 7.81, "band_gap_with_spin_orbit_eV": 7.79, "magnetic_order": "none"}, "notes_on_the_results": {"notes": ["With 2% less and more volume (steps of 0.02 in ln V), and the shape and atoms relaxed, the pressure changes by +1.74 and −1.56 GPa, which is a bulk modulus of 82.6 GPa. Each 1% of volume changes a by 0.38% and c by 0.25%.", "The r²SCAN gap changes by +44 meV when squeezed and by −40 meV when stretched, so dE/d ln V is −2.12 eV and dE/dP is 25.6 meV per GPa.", "The least direct gap changes by +47 meV when squeezed and by −43 meV when stretched, so its dE/d ln V is −2.25 eV and its dE/dP is 27.2 meV per GPa."]}, "run_times": {"this_property": ["r²SCAN relaxation in a fixed cell, 5 runs (12 atoms, 288 k-points): from 9 s (2 steps) to 17 s (3 steps) on 16 vCPUs (AMD EPYC), summing to 61 s.", "r²SCAN single point with band energies, 3 runs (12 atoms, 75 k-points, bands at 27 k-points): 8 to 11 s each on 4 vCPUs (AMD EPYC), summing to 28 s.", "Together these used 18 vCPU-minutes."]}}